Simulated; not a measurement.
{"formula": "Sc2Ni3IrSi4", "space_group": "P-4m2", "property": "plasma frequency and Fermi velocity", "method": {"name": "r²SCAN", "program": "The DFT code and BoltzTraP2 26.3.1", "known_error": "In our tests on 28 metals, its plasma frequencies missed the measured ones by 13% in the median and were mostly too high, most of all in the magnets Fe and FeSn, at 1.7 and 2.6 times the measured."}, "notes": ["BoltzTraP2 interpolated the bands from 910 irreducible k-points. The sums over the Fermi surface are at 300 K, without spin–orbit coupling. The plasma frequency is Drude's, unscreened. All electrons are taken to have one mean free path λ, which isn't calculated. Correlations that make electrons heavier are left out."], "values": {"plasma_frequency_eV": 4.49, "rms_fermi_velocity_1e5_m_per_s": 5.37, "resistivity_times_mean_free_path_1e-16_ohm_m2": 13.5, "lowest_plasma_frequency_eV": 4.07, "highest_plasma_frequency_eV": 4.69, "resistivity_times_mean_free_path_along_best_axis_1e-16_ohm_m2": 12.3, "resistivity_times_mean_free_path_along_worst_axis_1e-16_ohm_m2": 17.0}, "structure": {"cell": {"a": 3.815, "c": 9.635}, "sites": [["Sc", "2g", 0, 0.5, 0.2592], ["Ni", "1a", 0, 0, 0], ["Ni", "2g", 0, 0.5, 0.6278], ["Ir", "1b", 0.5, 0.5, 0], ["Si", "1c", 0.5, 0.5, 0.5], ["Si", "1d", 0, 0, 0.5], ["Si", "2g", 0, 0.5, 0.857]], "relaxed_in": "r²SCAN", "starting_structure": "a calculated one from the Alexandria database"}, "ground_state": {"method": "r²SCAN", "program": "dft", "energy_above_hull_meV_per_atom": 0, "magnetic_order": "none"}, "notes_on_the_results": {"notes": ["The plasma frequency is 4.69 eV in the ab plane and 4.07 along c, with a root mean square of 4.49. On their own k-mesh, these sums have 0.38 states per eV and atom at the Fermi level.", "The resistivity times λ is 12.3 × 10⁻¹⁶ Ω m² in the ab plane and 17.0 along c, with a harmonic mean of 13.5."]}, "run_times": {"this_property": ["r²SCAN single point with band energies (10 atoms, 300 k-points, bands at 72 k-points): 22 s on 4 vCPUs (AMD EPYC).", "r²SCAN single point with band energies, 6 runs (10 atoms, 300 k-points): from 15 s (bands at 360 k-points) to 36 s (bands at 320 k-points) on 16 vCPUs (AMD EPYC), summing to 2.5 min.", "BoltzTraP2, band interpolation and Boltzmann transport, 4 runs (10 atoms, 6 bands): from 5 s (360 irreducible k-points) to 7 s (910 irreducible k-points) on 4 vCPUs (AMD EPYC), summing to 24 s.", "Together these used 43 vCPU-minutes."]}}